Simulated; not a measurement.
{"material": "VCoSi on GaSb(110)", "family": "metallic compounds on III–V and II–VI semiconductors", "design": {"semiconductor": "GaSb", "face": "(110)", "contact": "VCoSi"}, "name": "VCoSi on GaSb(110)", "semiconductor": "GaSb", "semiconductor_face": "(110)", "contact": "VCoSi", "contact_structure": "relaxed from COD 8102916", "contact_space_group": "Pnma", "spin": "none, so any magnetic order is left out", "terminating_element": null, "segregated_element": null, "method": "Periodic cells of alternating semiconductor and contact, each with two interfaces and its own orientation of the contact, which takes the strain. The learned potential PET-MAD chose each cell's endings and arrangement. Our DFT code then relaxed all but the semiconductor's middle in r²SCAN (PAW, 480 eV). A barrier joins r²SCAN's Fermi level to the bulk's HSE06 band edges through the electrostatic potential in that middle, with spin–orbit coupling in the valence edge. It and the interface energy are means of the cell's two interfaces. The interface energy is against the bulk semiconductor and the strained contact, whose strain energy is the learned potential's, at the chemical potentials given, which are in the middle of any range that is left free, and against the pure element for any added atoms. That with no reservoir has each cell at the potentials that favour it least, of those that the two crystals allow. A relaxation has settled once its forces are under 0.12 eV/Å and the next step promises under 0.03 eV, or once they are under 0.35 eV/Å and two steps have gained under 0.03 eV.", "check_against_measurements": {"summary": "This method failed its comparison with measurements on such contacts. Against 47 published barriers of cleanly laid contacts on III–V crystals, nearly all pure metals and two on an antimony-covered face, it was 0.30 eV off (root mean square), and 0.19 eV too low on average. The difference between two contacts on one crystal was 0.22 eV off, which is worse than the 0.17 eV of predicting none, though the difference between two semiconductors under one metal did beat that. These compounds, the ordered alloys and interface energies are unchecked. So these values are this method's, and aren't known to be a real contact's.", "properties": {}}, "notes": ["every interface is clean and at 0 K; the search lets the outer 3 to 4 Å of each crystal mix, which for a reactive metal can take up most or all of the contact, as that may be only 11 Å thick", "the search is short and can miss the lowest arrangement, and the barriers have no image lowering or band bending", "the k-mesh is shifted to leave out the zone's centre, so states at a band's very edge aren't sampled; a negative barrier means that the Fermi level lies in the band, and its size is rough", "VASP supplied the band edges' small steps from the k-mesh to the true extrema, and the spin–orbit shift"], "caution": "Some of these results are doubtful; see the notes after them.", "electron_barrier_eV": 0.3, "hole_barrier_eV": 0.24, "hse06_band_gap_eV": 0.54, "interface_energy_J_per_m2": 1.55, "interface_energy_with_no_reservoir_J_per_m2": 1.59, "values_are": "means over the cells", "cells_without_a_result": 0, "barrier_standard_error_eV": 0.1, "barrier_standard_error_is": "from the 0.14 eV by which such a contact's cells usually scatter", "chemical_potentials_against_the_elements_eV": {"Ga": -0.23, "Sb": -0.23, "V": -0.55, "Co": -0.55, "Si": -0.55}, "cells": [{"contact_face": "(001)", "contact_strains_percent": [3.5, -1.4], "area_angstrom2": 106.4, "formula": "Co39Ga52Sb53Si40V40", "electron_barrier_eV": 0.31, "hole_barrier_eV": 0.22, "interface_energy_J_per_m2": 1.44, "rough_electron_barriers_at_the_semiconductors_upper_and_lower_faces_from_the_field_in_its_middle_eV": [0.24, 0.39], "k_mesh": [4, 2, 1], "largest_force_eV_per_angstrom": 0.1, "relaxation_settled": true, "thickest_mixed_layer_angstrom": 0.0, "contact_atoms": 119, "contact_atoms_over_3.6_angstrom_from_the_semiconductors": 80, "structure_from_the_learned_potential": {"lattice_angstrom": [[0.0, 6.132, 0.0], [-17.344, 0.0, 0.0], [8.221, 2.327, 41.556]], "species": ["Co", "Co", "Co", "Co", "Co", "Si", "Si", "Si", "Si", "Si", "V", "V", "V", "V", "V", "V", "V", "V", "V", "V", "Si", "Si", "Si", "Si", "Si", "Co", "Co", "Co", "Co", "Co", "Sb", "Ga", "Ga", "Ga", "Sb", "Ga", "Sb", "Ga", "Sb", "Sb", "Sb", "Sb", "Sb", "Sb", "Ga", "Ga", "Ga", "Sb", "Ga", "Ga", "Sb", "Ga", "Sb", "Ga", "Sb", "Ga", "Sb", "Sb", "Ga", "Sb", "Sb", "Ga", "Ga", "Sb", "Sb", "Sb", "Sb", "Ga", "Ga", "Ga", "Ga", "Sb", "Sb", "Sb", "Sb", "Ga", "Ga", "Ga", "Ga", "Sb", "Sb", "Sb", "Sb", "Ga", "Ga", "Ga", "Ga", "Sb", "Sb", "Sb", "Sb", "Ga", "Ga", "Ga", "Ga", "Sb", "Sb", "Sb", "Sb", "Ga", "Ga", "Ga", "Ga", "Sb", "Sb", "Sb", "Sb", "Ga", "Ga", "Ga", "Ga", "Sb", "Sb", "Ga", "Ga", "Ga", "Sb", "Sb", "Ga", "Ga", "Ga", "Sb", "Ga", "Ga", "Sb", "Sb", "Sb", "Sb", "Sb", "Sb", "Sb", "Ga", "Ga", "Ga", "Ga", "Co", "Co", "Co", "Co", "Si", "Si", "Si", "Si", "Si", "V", "V", "V", "V", "V", "V", "V", "V", "V", "V", "Si", "Si", "Si", "Si", "Si", "Co", "Co", "Co", "Co", "Co", "Co", "Co", "Co", "Co", "Co", "Si", "Si", "Si", "Si", "Si", "V", "V", "V", "V", "V", "V", "V", "V", "V", "V", "Si", "Si", "Si", "Si", "Si", "Co", "Co", "Co", "Co", "Co", "Co", "Co", "Co", "Co", "Co", "Si", "Si", "Si", "Si", "Si", "V", "V", "V", "V", "V", "V", "V", "V", "V", "V", "Si", "Si", "Si", "Si", "Si", "Co", "Co", "Co", "Co", "Co"], "cartesian_positions_angstrom": [[-8.639, 1.868, -18.159], [-12.126, 1.849, -18.126], [-5.166, 1.845, -18.15], [-1.743, 1.835, -18.11], [-15.623, 1.831, -18.068], [-5.175, 4.11, -17.781], [-12.135, 4.12, -17.73], [-8.64, 4.144, -17.744], [-1.731, 4.101, -17.699], [-15.625, 4.08, -17.644], [-10.392, 5.953, -17.472], [-3.478, 5.941, -17.487], [-13.846, 5.903, -17.343], [-6.885, 5.928, -17.386], [-0.036, 5.914, -17.332], [-10.382, 2.816, -16.508], [-3.491, 2.809, -16.455], [-6.908, 2.919, -16.412], [-13.793, 2.86, -16.331], [-0.055, 2.842, -16.289], [-8.618, 1.017, -16.071], [-12.115, 0.984, -16.004], [-5.154, 1.007, -16.012], [-1.822, 0.956, -15.989], [-15.59, 0.994, -15.959], [-4.888, 4.895, -15.686], [-11.643, 4.864, -15.63], [-15.544, 4.904, -15.593], [-8.986, 4.932, -15.642], [-2.169, 4.867, -15.589], [-6.925, 5.313, -14.35], [-15.557, 2.803, -14.267], [-11.877, 2.819, -14.278], [-1.789, 2.706, -14.237], [-0.143, 5.052, -14.213], [-5.399, 2.772, -14.231], [-13.6, 4.986, -14.172], [-10.327, 6.125, -14.16], [-8.737, 2.881, -14.138], [-3.617, 4.719, -13.612], [-11.133, 1.52, -12.08], [-6.384, 1.534, -12.07], [-15.349, 1.662, -11.874], [-2.065, 1.657, -11.807], [-13.275, 0.062, -11.779], [-0.043, 0.036, -11.748], [-4.224, 0.202, -11.555], [-8.642, 4.789, -10.131], [-6.614, 3.111, -9.839], [-10.654, 3.119, -9.788], [-12.988, 4.542, -9.752], [-15.186, 3.104, -9.666], [-17.328, 4.633, -9.639], [-2.163, 3.169, -9.637], [-4.364, 4.6, -9.609], [-8.662, 5.988, -7.733], [-6.572, 1.557, -7.632], [-10.784, 1.52, -7.631], [-12.953, 6.128, -7.6], [-15.145, 1.516, -7.564], [-2.185, 1.534, -7.561], [-4.4, 0.061, -7.521], [0.003, 0.059, -7.518], [-13.008, 4.599, -5.42], [-8.672, 4.599, -5.42], [-4.336, 4.599, -5.42], [0.0, 4.599, -5.42], [-10.84, 3.066, -5.42], [-6.504, 3.066, -5.42], [-2.168, 3.066, -5.42], [-15.176, 3.066, -5.42], [-10.84, 1.533, -3.252], [-6.504, 1.533, -3.252], [-2.168, 1.533, -3.252], [-15.176, 1.533, -3.252], [-8.672, 0.0, -3.252], [-4.336, 0.0, -3.252], [0.0, 0.0, -3.252], [-13.008, 0.0, -3.252], [-8.672, 4.599, -1.084], [-4.336, 4.599, -1.084], [0.0, 4.599, -1.084], [-13.008, 4.599, -1.084], [-6.504, 3.066, -1.084], [-2.168, 3.066, -1.084], [-15.176, 3.066, -1.084], [-10.84, 3.066, -1.084], [-6.504, 1.533, 1.084], [-2.168, 1.533, 1.084], [-15.176, 1.533, 1.084], [-10.84, 1.533, 1.084], [-4.336, 0.0, 1.084], [0.0, 0.0, 1.084], [-13.008, 0.0, 1.084], [-8.672, 0.0, 1.084], [-4.336, 4.599, 3.252], [0.0, 4.599, 3.252], [-13.008, 4.599, 3.252], [-8.672, 4.599, 3.252], [-2.168, 3.066, 3.252], [-15.176, 3.066, 3.252], [-10.84, 3.066, 3.252], [-6.504, 3.066, 3.252], [-2.168, 1.533, 5.42], [-15.176, 1.533, 5.42], [-10.84, 1.533, 5.42], [-6.504, 1.533, 5.42], [0.0, 0.0, 5.42], [-13.008, 0.0, 5.42], [-8.672, 0.0, 5.42], [-4.336, 0.0, 5.42], [-8.665, 4.552, 7.512], [-13.022, 4.554, 7.514], [-10.844, 3.088, 7.543], [-6.472, 3.09, 7.583], [-15.216, 3.091, 7.584], [-4.29, 4.593, 7.619], [-0.054, 4.594, 7.62], [-2.171, 2.935, 7.751], [-8.692, 0.033, 9.547], [-12.99, 0.035, 9.55], [-10.84, 1.532, 9.664], [-4.325, 0.107, 9.713], [-17.362, 0.108, 9.713], [-15.127, 1.552, 9.744], [-6.559, 1.553, 9.745], [-2.172, 1.636, 10.162], [-8.979, 4.846, 11.855], [-12.689, 4.847, 11.853], [-16.574, 4.832, 11.911], [-5.114, 4.831, 11.916], [-10.84, 2.351, 12.205], [-14.792, 2.459, 12.258], [-6.898, 2.451, 12.262], [-2.188, 2.96, 13.138], [-12.786, 2.858, 13.299], [-8.9, 2.858, 13.304], [-4.926, 2.86, 13.468], [-16.774, 2.858, 13.457], [-5.441, 0.629, 13.709], [-16.249, 0.629, 13.701], [-12.645, 0.654, 13.642], [-9.03, 0.653, 13.646], [-2.184, 0.52, 13.8], [-10.837, 4.866, 13.999], [-14.456, 4.886, 14.038], [-7.227, 4.882, 14.045], [-0.604, 4.891, 14.274], [-3.756, 4.891, 14.283], [-7.275, 1.816, 15.059], [-14.412, 1.819, 15.04], [-10.839, 1.842, 15.022], [-0.548, 1.762, 15.214], [-3.812, 1.76, 15.233], [-12.607, 3.642, 15.36], [-9.068, 3.643, 15.366], [-16.105, 3.61, 15.445], [-5.589, 3.611, 15.46], [-2.179, 3.596, 15.664], [-12.601, 5.906, 15.736], [-9.074, 5.906, 15.741], [-5.593, 5.887, 15.832], [-16.104, 5.887, 15.819], [-2.183, 5.876, 16.02], [-3.943, 4.173, 16.804], [-7.361, 4.193, 16.663], [-10.839, 4.198, 16.605], [-14.327, 4.194, 16.637], [-0.411, 4.175, 16.786], [-3.942, 0.285, 17.23], [-7.366, 0.311, 17.08], [-10.835, 0.313, 17.017], [-14.319, 0.312, 17.054], [-0.417, 0.289, 17.212], [-2.185, 2.049, 17.576], [-5.643, 2.105, 17.452], [-9.096, 2.114, 17.356], [-12.576, 2.111, 17.347], [-16.055, 2.101, 17.433], [-2.179, 5.146, 18.55], [-5.686, 5.172, 18.53], [-9.112, 5.19, 18.443], [-12.564, 5.181, 18.413], [-16.011, 5.169, 18.494], [-3.947, 3.365, 18.883], [-7.401, 3.364, 18.776], [-10.828, 3.37, 18.717], [-14.288, 3.368, 18.744], [-0.416, 3.367, 18.86], [-3.941, 1.113, 19.293], [-7.393, 1.105, 19.205], [-10.827, 1.107, 19.146], [-14.294, 1.111, 19.168], [-0.429, 1.117, 19.272], [-2.177, 2.815, 20.084], [-5.699, 2.817, 20.1], [-9.128, 2.826, 20.052], [-12.553, 2.824, 19.997], [-16.001, 2.82, 20.053], [-2.178, 0.565, 20.502], [-5.691, 0.566, 20.529], [-9.12, 0.567, 20.478], [-12.551, 0.562, 20.428], [-16.006, 0.574, 20.474], [-3.947, 4.91, 20.841], [-7.405, 4.875, 20.803], [-10.82, 4.878, 20.746], [-14.294, 4.89, 20.753], [-0.405, 4.916, 20.811], [-3.919, 1.847, 21.866], [-7.41, 1.804, 21.909], [-10.848, 1.814, 21.848], [-14.269, 1.836, 21.812], [-0.426, 1.848, 21.837], [-2.168, 3.656, 22.135], [-5.678, 3.613, 22.203], [-9.123, 3.611, 22.184], [-12.557, 3.643, 22.091], [-16.017, 3.615, 22.149], [-2.169, 5.888, 22.578], [-5.68, 5.866, 22.62], [-9.117, 5.869, 22.595], [-12.555, 5.878, 22.537], [-16.036, 5.876, 22.554]]}, "structure_relaxed_in_r2scan": {"lattice_angstrom": [[0.0, 6.132, 0.0], [-17.344, 0.0, 0.0], [8.226, 2.324, 41.561]], "species": ["Co", "Co", "Co", "Co", "Co", "Si", "Si", "Si", "Si", "Si", "V", "V", "V", "V", "V", "V", "V", "V", "V", "V", "Si", "Si", "Si", "Si", "Si", "Co", "Co", "Co", "Co", "Co", "Sb", "Ga", "Ga", "Ga", "Sb", "Ga", "Sb", "Ga", "Sb", "Sb", "Sb", "Sb", "Sb", "Sb", "Ga", "Ga", "Ga", "Sb", "Ga", "Ga", "Sb", "Ga", "Sb", "Ga", "Sb", "Ga", "Sb", "Sb", "Ga", "Sb", "Sb", "Ga", "Ga", "Sb", "Sb", "Sb", "Sb", "Ga", "Ga", "Ga", "Ga", "Sb", "Sb", "Sb", "Sb", "Ga", "Ga", "Ga", "Ga", "Sb", "Sb", "Sb", "Sb", "Ga", "Ga", "Ga", "Ga", "Sb", "Sb", "Sb", "Sb", "Ga", "Ga", "Ga", "Ga", "Sb", "Sb", "Sb", "Sb", "Ga", "Ga", "Ga", "Ga", "Sb", "Sb", "Sb", "Sb", "Ga", "Ga", "Ga", "Ga", "Sb", "Sb", "Ga", "Ga", "Ga", "Sb", "Sb", "Ga", "Ga", "Ga", "Sb", "Ga", "Ga", "Sb", "Sb", "Sb", "Sb", "Sb", "Sb", "Sb", "Ga", "Ga", "Ga", "Ga", "Co", "Co", "Co", "Co", "Si", "Si", "Si", "Si", "Si", "V", "V", "V", "V", "V", "V", "V", "V", "V", "V", "Si", "Si", "Si", "Si", "Si", "Co", "Co", "Co", "Co", "Co", "Co", "Co", "Co", "Co", "Co", "Si", "Si", "Si", "Si", "Si", "V", "V", "V", "V", "V", "V", "V", "V", "V", "V", "Si", "Si", "Si", "Si", "Si", "Co", "Co", "Co", "Co", "Co", "Co", "Co", "Co", "Co", "Co", "Si", "Si", "Si", "Si", "Si", "V", "V", "V", "V", "V", "V", "V", "V", "V", "V", "Si", "Si", "Si", "Si", "Si", "Co", "Co", "Co", "Co", "Co"], "cartesian_positions_angstrom": [[-8.648, 1.892, -18.149], [-12.135, 1.866, -18.118], [-5.165, 1.856, -18.137], [-1.739, 1.847, -18.098], [-15.627, 1.841, -18.058], [-5.181, 4.127, -17.783], [-12.136, 4.144, -17.728], [-8.651, 4.18, -17.759], [-1.734, 4.119, -17.695], [-15.619, 4.11, -17.652], [-10.405, 5.976, -17.472], [-3.473, 5.955, -17.497], [-13.846, 5.918, -17.323], [-6.884, 5.931, -17.327], [-0.033, 5.922, -17.326], [-10.388, 2.828, -16.533], [-3.49, 2.842, -16.437], [-6.925, 2.919, -16.415], [-13.826, 2.831, -16.359], [-0.03, 2.818, -16.33], [-8.648, 1.023, -16.074], [-12.108, 1.0, -15.996], [-5.135, 1.015, -16.006], [-1.828, 0.953, -15.985], [-15.596, 0.974, -15.953], [-4.838, 4.901, -15.707], [-11.67, 4.9, -15.628], [-15.555, 4.879, -15.585], [-8.98, 4.949, -15.648], [-2.161, 4.866, -15.575], [-6.897, 5.246, -14.369], [-15.549, 2.786, -14.277], [-11.855, 2.825, -14.312], [-1.764, 2.687, -14.25], [-0.142, 4.998, -14.191], [-5.444, 2.749, -14.219], [-13.606, 4.93, -14.154], [-10.324, 5.999, -14.06], [-8.808, 2.892, -14.19], [-3.628, 4.668, -13.599], [-11.152, 1.516, -12.1], [-6.444, 1.553, -12.039], [-15.361, 1.666, -11.876], [-2.068, 1.652, -11.819], [-13.296, 0.054, -11.764], [-0.043, 0.023, -11.734], [-4.258, 0.229, -11.547], [-8.624, 4.813, -10.122], [-6.564, 3.132, -9.85], [-10.647, 3.126, -9.791], [-12.986, 4.532, -9.744], [-15.188, 3.096, -9.662], [-17.322, 4.628, -9.625], [-2.155, 3.164, -9.641], [-4.343, 4.614, -9.606], [-8.658, 6.006, -7.718], [-6.565, 1.573, -7.64], [-10.784, 1.526, -7.637], [-12.952, 6.129, -7.599], [-15.144, 1.51, -7.563], [-2.181, 1.537, -7.561], [-4.393, 0.07, -7.518], [0.002, 0.063, -7.515], [-13.008, 4.599, -5.42], [-8.672, 4.599, -5.42], [-4.336, 4.599, -5.42], [0.0, 4.599, -5.42], [-10.84, 3.066, -5.42], [-6.504, 3.066, -5.42], [-2.168, 3.066, -5.42], [-15.176, 3.066, -5.42], [-10.84, 1.533, -3.252], [-6.504, 1.533, -3.252], [-2.168, 1.533, -3.252], [-15.176, 1.533, -3.252], [-8.672, 0.0, -3.252], [-4.336, 0.0, -3.252], [0.0, 0.0, -3.252], [-13.008, 0.0, -3.252], [-8.672, 4.599, -1.084], [-4.336, 4.599, -1.084], [0.0, 4.599, -1.084], [-13.008, 4.599, -1.084], [-6.504, 3.066, -1.084], [-2.168, 3.066, -1.084], [-15.176, 3.066, -1.084], [-10.84, 3.066, -1.084], [-6.504, 1.533, 1.084], [-2.168, 1.533, 1.084], [-15.176, 1.533, 1.084], [-10.84, 1.533, 1.084], [-4.336, 0.0, 1.084], [0.0, 0.0, 1.084], [-13.008, 0.0, 1.084], [-8.672, 0.0, 1.084], [-4.336, 4.599, 3.252], [0.0, 4.599, 3.252], [-13.008, 4.599, 3.252], [-8.672, 4.599, 3.252], [-2.168, 3.066, 3.252], [-15.176, 3.066, 3.252], [-10.84, 3.066, 3.252], [-6.504, 3.066, 3.252], [-2.168, 1.533, 5.42], [-15.176, 1.533, 5.42], [-10.84, 1.533, 5.42], [-6.504, 1.533, 5.42], [0.0, 0.0, 5.42], [-13.008, 0.0, 5.42], [-8.672, 0.0, 5.42], [-4.336, 0.0, 5.42], [-8.666, 4.54, 7.501], [-13.017, 4.541, 7.501], [-10.842, 3.08, 7.538], [-6.47, 3.094, 7.574], [-15.213, 3.095, 7.574], [-4.287, 4.597, 7.627], [-0.052, 4.597, 7.627], [-2.17, 2.933, 7.759], [-8.691, 0.015, 9.532], [-12.99, 0.016, 9.532], [-10.84, 1.512, 9.657], [-4.331, 0.105, 9.736], [-17.352, 0.108, 9.734], [-15.109, 1.55, 9.725], [-6.573, 1.549, 9.724], [-2.17, 1.643, 10.189], [-8.981, 4.823, 11.854], [-12.694, 4.825, 11.853], [-16.528, 4.814, 11.919], [-5.161, 4.81, 11.922], [-10.841, 2.28, 12.203], [-14.765, 2.408, 12.241], [-6.924, 2.399, 12.243], [-2.182, 2.96, 13.166], [-12.764, 2.858, 13.298], [-8.92, 2.857, 13.301], [-4.996, 2.848, 13.463], [-16.704, 2.849, 13.457], [-5.416, 0.639, 13.697], [-16.273, 0.64, 13.69], [-12.674, 0.656, 13.64], [-9.004, 0.656, 13.642], [-2.18, 0.505, 13.792], [-10.836, 4.905, 13.981], [-14.453, 4.894, 14.034], [-7.227, 4.89, 14.037], [-0.584, 4.901, 14.281], [-3.772, 4.898, 14.287], [-7.26, 1.824, 15.043], [-14.426, 1.83, 15.025], [-10.838, 1.833, 14.992], [-0.561, 1.79, 15.205], [-3.793, 1.789, 15.219], [-12.604, 3.637, 15.352], [-9.07, 3.637, 15.354], [-16.106, 3.614, 15.452], [-5.586, 3.613, 15.462], [-2.178, 3.633, 15.673], [-12.596, 5.911, 15.726], [-9.076, 5.913, 15.73], [-5.605, 5.912, 15.823], [-16.088, 5.912, 15.812], [-2.18, 5.906, 16.009], [-3.95, 4.193, 16.797], [-7.367, 4.198, 16.644], [-10.836, 4.194, 16.583], [-14.319, 4.201, 16.624], [-0.402, 4.196, 16.784], [-3.942, 0.306, 17.214], [-7.371, 0.321, 17.075], [-10.833, 0.313, 17.013], [-14.312, 0.325, 17.05], [-0.414, 0.31, 17.199], [-2.183, 2.063, 17.573], [-5.637, 2.115, 17.456], [-9.099, 2.118, 17.352], [-12.567, 2.115, 17.346], [-16.059, 2.113, 17.442], [-2.177, 5.162, 18.529], [-5.686, 5.183, 18.519], [-9.109, 5.198, 18.446], [-12.564, 5.185, 18.41], [-16.008, 5.181, 18.486], [-3.945, 3.383, 18.882], [-7.401, 3.374, 18.77], [-10.826, 3.381, 18.717], [-14.287, 3.376, 18.744], [-0.414, 3.384, 18.865], [-3.94, 1.125, 19.287], [-7.393, 1.109, 19.201], [-10.824, 1.11, 19.14], [-14.29, 1.113, 19.169], [-0.424, 1.128, 19.27], [-2.176, 2.826, 20.085], [-5.697, 2.829, 20.101], [-9.125, 2.832, 20.055], [-12.549, 2.825, 20.004], [-15.999, 2.833, 20.067], [-2.179, 0.565, 20.49], [-5.689, 0.569, 20.526], [-9.12, 0.568, 20.484], [-12.549, 0.555, 20.428], [-16.006, 0.58, 20.482], [-3.951, 4.915, 20.849], [-7.402, 4.877, 20.801], [-10.816, 4.88, 20.746], [-14.301, 4.89, 20.761], [-0.401, 4.922, 20.827], [-3.91, 1.858, 21.859], [-7.409, 1.817, 21.905], [-10.856, 1.821, 21.848], [-14.246, 1.848, 21.808], [-0.446, 1.869, 21.825], [-2.172, 3.673, 22.142], [-5.678, 3.617, 22.21], [-9.124, 3.617, 22.187], [-12.552, 3.659, 22.096], [-16.016, 3.606, 22.18], [-2.173, 5.909, 22.582], [-5.674, 5.879, 22.637], [-9.113, 5.882, 22.621], [-12.553, 5.893, 22.56], [-16.038, 5.888, 22.577]]}}, {"contact_face": "(010)", "contact_strains_percent": [3.5, -3.9], "area_angstrom2": 79.8, "formula": "Co36Ga41Sb40Si36V36", "electron_barrier_eV": 0.29, "hole_barrier_eV": 0.25, "interface_energy_J_per_m2": 1.66, "rough_electron_barriers_at_the_semiconductors_upper_and_lower_faces_from_the_field_in_its_middle_eV": [0.42, 0.15], "k_mesh": [4, 2, 1], "largest_force_eV_per_angstrom": 0.107, "relaxation_settled": true, "thickest_mixed_layer_angstrom": 0.0, "contact_atoms": 108, "contact_atoms_over_3.6_angstrom_from_the_semiconductors": 77, "structure_from_the_learned_potential": {"lattice_angstrom": [[0.0, 6.132, 0.0], [-13.008, 0.0, 0.0], [-2.152, -1.686, 44.322]], "species": ["Si", "V", "Co", "V", "Co", "V", "Co", "Co", "V", "Si", "Si", "Si", "V", "V", "V", "Co", "V", "Si", "Si", "Si", "Si", "Co", "Co", "Co", "Ga", "Ga", "Ga", "Sb", "Sb", "Sb", "Sb", "Sb", "Sb", "Sb", "Ga", "Ga", "Ga", "Sb", "Ga", "Ga", "Sb", "Ga", "Sb", "Ga", "Sb", "Sb", "Ga", "Sb", "Ga", "Sb", "Sb", "Sb", "Ga", "Ga", "Ga", "Sb", "Sb", "Sb", "Ga", "Ga", "Ga", "Sb", "Sb", "Sb", "Ga", "Ga", "Ga", "Sb", "Sb", "Sb", "Ga", "Ga", "Ga", "Sb", "Sb", "Sb", "Ga", "Ga", "Ga", "Sb", "Sb", "Sb", "Ga", "Ga", "Ga", "Sb", "Ga", "Ga", "Sb", "Ga", "Sb", "Sb", "Ga", "Sb", "Sb", "Ga", "Ga", "Sb", "Sb", "Ga", "Ga", "Sb", "Ga", "Ga", "Ga", "Co", "Co", "Si", "Co", "Si", "Si", "Co", "Si", "V", "V", "V", "V", "V", "Si", "V", "V", "Si", "V", "Co", "Si", "Co", "Co", "Si", "Co", "Si", "Si", "V", "V", "Si", "Si", "V", "V", "Co", "Co", "Co", "Co", "Co", "Co", "V", "V", "Co", "Co", "V", "V", "Si", "Si", "Si", "Si", "Si", "Si", "V", "V", "Si", "Si", "V", "V", "Co", "Co", "Co", "Co", "Co", "Co", "V", "V", "Co", "Co", "V", "V", "Si", "Si", "Si", "Si", "Si", "Si", "V", "V", "Si", "Si", "V", "V", "Co", "Co", "Co", "Co"], "cartesian_positions_angstrom": [[-12.732, 0.125, -18.115], [-10.852, 4.604, -18.043], [-12.402, 2.361, -18.068], [-3.392, 1.512, -18.003], [-1.815, 5.391, -18.028], [-4.264, 4.591, -17.986], [-8.321, 5.368, -17.945], [-5.882, 2.252, -17.939], [-9.887, 1.548, -17.974], [-1.537, 3.123, -17.999], [-7.957, 3.127, -17.913], [-6.169, 6.127, -17.892], [-0.135, 4.51, -16.549], [-7.64, 1.213, -16.387], [-0.973, 1.442, -16.349], [-11.552, 0.693, -16.337], [-6.581, 4.374, -16.217], [-4.655, 2.852, -16.214], [-9.656, 5.807, -16.207], [-11.339, 2.942, -16.176], [-2.821, 5.941, -16.157], [-9.179, 3.624, -16.129], [-4.999, 0.62, -16.02], [-2.59, 3.686, -16.022], [-9.693, 1.757, -14.731], [-3.077, 1.726, -14.628], [-6.407, 2.205, -14.428], [-12.828, 6.067, -14.418], [-4.549, 4.864, -14.354], [-8.17, 5.068, -14.214], [-0.65, 3.238, -14.225], [-10.703, 1.703, -12.062], [-2.377, 1.506, -11.942], [-6.439, 1.548, -11.847], [-12.984, 0.315, -11.823], [-8.647, 0.078, -11.794], [-4.403, 5.986, -11.788], [-12.993, 4.608, -9.888], [-10.778, 3.12, -9.815], [-2.189, 3.083, -9.793], [-8.628, 4.618, -9.709], [-6.502, 3.061, -9.675], [-4.357, 4.549, -9.633], [-12.995, 6.087, -7.641], [-10.86, 1.555, -7.637], [-2.126, 1.542, -7.615], [-8.697, 6.157, -7.557], [-6.51, 1.508, -7.552], [-4.308, 0.041, -7.544], [0.0, 4.599, -5.42], [-8.672, 4.599, -5.42], [-4.336, 4.599, -5.42], [-10.84, 3.066, -5.42], [-6.504, 3.066, -5.42], [-2.168, 3.066, -5.42], [-10.84, 1.533, -3.252], [-6.504, 1.533, -3.252], [-2.168, 1.533, -3.252], [-8.672, 0.0, -3.252], [-4.336, 0.0, -3.252], [0.0, 0.0, -3.252], [-8.672, 4.599, -1.084], [-4.336, 4.599, -1.084], [0.0, 4.599, -1.084], [-6.504, 3.066, -1.084], [-2.168, 3.066, -1.084], [-10.84, 3.066, -1.084], [-6.504, 1.533, 1.084], [-2.168, 1.533, 1.084], [-10.84, 1.533, 1.084], [-4.336, 0.0, 1.084], [0.0, 0.0, 1.084], [-8.672, 0.0, 1.084], [-4.336, 4.599, 3.252], [0.0, 4.599, 3.252], [-8.672, 4.599, 3.252], [-2.168, 3.066, 3.252], [-10.84, 3.066, 3.252], [-6.504, 3.066, 3.252], [-2.168, 1.533, 5.42], [-10.84, 1.533, 5.42], [-6.504, 1.533, 5.42], [0.0, 0.0, 5.42], [-8.672, 0.0, 5.42], [-4.336, 0.0, 5.42], [-8.623, 4.586, 7.507], [-10.822, 3.16, 7.51], [-6.504, 3.073, 7.532], [-4.379, 4.587, 7.63], [-2.183, 3.064, 7.653], [-0.005, 4.617, 7.697], [-10.75, 1.499, 9.544], [-8.584, 0.019, 9.592], [-2.233, 1.268, 9.667], [-6.545, 1.712, 9.775], [-4.548, 6.049, 9.851], [-12.886, 6.074, 9.982], [-8.827, 4.629, 11.853], [-2.561, 4.658, 11.964], [-9.927, 1.864, 12.015], [-3.056, 1.677, 12.146], [-0.055, 3.014, 12.187], [-6.538, 2.913, 12.286], [-5.265, 6.031, 12.33], [-11.922, 6.049, 12.371], [-7.114, 4.913, 13.723], [-4.793, 1.837, 13.825], [-6.985, 1.058, 13.835], [-0.725, 4.928, 13.882], [-4.972, 4.097, 13.884], [-0.535, 1.059, 13.935], [-11.383, 1.923, 13.906], [-11.526, 4.221, 13.972], [-9.714, 5.898, 14.011], [-8.773, 2.76, 14.056], [-2.272, 2.804, 14.216], [-3.203, 5.848, 14.233], [-5.544, 5.927, 15.664], [-8.314, 4.526, 15.65], [-6.453, 2.869, 15.681], [-12.966, 2.877, 15.725], [-10.146, 1.436, 15.72], [-12.06, 5.979, 15.75], [-8.042, 0.63, 15.711], [-3.687, 1.459, 15.78], [-3.955, 3.697, 15.782], [-10.425, 3.684, 15.752], [-1.828, 4.513, 15.81], [-1.558, 0.629, 15.815], [-0.291, 1.177, 17.543], [-6.825, 1.158, 17.486], [-9.734, 5.78, 17.461], [-3.264, 5.771, 17.509], [-11.67, 4.231, 17.51], [-5.211, 4.238, 17.514], [-8.747, 2.728, 17.451], [-2.247, 2.699, 17.515], [-11.257, 1.996, 17.517], [-4.793, 2.001, 17.545], [-0.706, 5.067, 17.561], [-7.248, 5.057, 17.487], [-8.014, 0.601, 19.257], [-1.511, 0.606, 19.284], [-11.986, 6.008, 19.292], [-5.514, 6.011, 19.283], [-10.476, 3.67, 19.271], [-3.995, 3.672, 19.272], [-12.994, 2.956, 19.295], [-6.509, 2.935, 19.28], [-10.051, 1.427, 19.263], [-3.563, 1.422, 19.278], [-8.434, 4.49, 19.258], [-1.944, 4.49, 19.282], [-0.298, 1.166, 21.035], [-6.839, 1.16, 21.035], [-9.733, 5.789, 21.038], [-3.252, 5.779, 21.033], [-11.662, 4.226, 21.04], [-5.194, 4.23, 21.032], [-8.76, 2.726, 21.041], [-2.248, 2.71, 21.028], [-11.248, 1.98, 21.042], [-4.781, 1.981, 21.029], [-0.72, 5.046, 21.032], [-7.249, 5.046, 21.04], [-8.016, 0.596, 22.816], [-1.516, 0.61, 22.776], [-11.987, 6.003, 22.78], [-5.516, 6.016, 22.787], [-10.473, 3.665, 22.811], [-3.991, 3.672, 22.784], [-12.989, 2.955, 22.792], [-6.507, 2.931, 22.791], [-10.055, 1.419, 22.824], [-3.568, 1.432, 22.781], [-8.434, 4.487, 22.823], [-1.942, 4.489, 22.779], [-0.29, 1.171, 24.52], [-6.843, 1.156, 24.588], [-9.716, 5.783, 24.642], [-3.264, 5.8, 24.53], [-11.646, 4.234, 24.577], [-5.192, 4.24, 24.534], [-8.762, 2.715, 24.626], [-2.254, 2.704, 24.551], [-11.245, 1.98, 24.586], [-4.79, 1.997, 24.535], [-0.691, 5.067, 24.484], [-7.247, 5.037, 24.597]]}, "structure_relaxed_in_r2scan": {"lattice_angstrom": [[0.0, 6.132, 0.0], [-13.008, 0.0, 0.0], [-2.154, -1.689, 44.315]], "species": ["Si", "V", "Co", "V", "Co", "V", "Co", "Co", "V", "Si", "Si", "Si", "V", "V", "V", "Co", "V", "Si", "Si", "Si", "Si", "Co", "Co", "Co", "Ga", "Ga", "Ga", "Sb", "Sb", "Sb", "Sb", "Sb", "Sb", "Sb", "Ga", "Ga", "Ga", "Sb", "Ga", "Ga", "Sb", "Ga", "Sb", "Ga", "Sb", "Sb", "Ga", "Sb", "Ga", "Sb", "Sb", "Sb", "Ga", "Ga", "Ga", "Sb", "Sb", "Sb", "Ga", "Ga", "Ga", "Sb", "Sb", "Sb", "Ga", "Ga", "Ga", "Sb", "Sb", "Sb", "Ga", "Ga", "Ga", "Sb", "Sb", "Sb", "Ga", "Ga", "Ga", "Sb", "Sb", "Sb", "Ga", "Ga", "Ga", "Sb", "Ga", "Ga", "Sb", "Ga", "Sb", "Sb", "Ga", "Sb", "Sb", "Ga", "Ga", "Sb", "Sb", "Ga", "Ga", "Sb", "Ga", "Ga", "Ga", "Co", "Co", "Si", "Co", "Si", "Si", "Co", "Si", "V", "V", "V", "V", "V", "Si", "V", "V", "Si", "V", "Co", "Si", "Co", "Co", "Si", "Co", "Si", "Si", "V", "V", "Si", "Si", "V", "V", "Co", "Co", "Co", "Co", "Co", "Co", "V", "V", "Co", "Co", "V", "V", "Si", "Si", "Si", "Si", "Si", "Si", "V", "V", "Si", "Si", "V", "V", "Co", "Co", "Co", "Co", "Co", "Co", "V", "V", "Co", "Co", "V", "V", "Si", "Si", "Si", "Si", "Si", "Si", "V", "V", "Si", "Si", "V", "V", "Co", "Co", "Co", "Co"], "cartesian_positions_angstrom": [[-12.746, 0.138, -18.1], [-10.847, 4.594, -18.028], [-12.385, 2.368, -18.078], [-3.42, 1.52, -18.013], [-1.812, 5.369, -17.979], [-4.239, 4.597, -17.978], [-8.335, 5.368, -17.926], [-5.873, 2.248, -17.924], [-9.882, 1.549, -17.964], [-1.514, 3.103, -17.974], [-7.948, 3.132, -17.893], [-6.17, 6.116, -17.874], [-0.099, 4.523, -16.536], [-7.664, 1.2, -16.384], [-0.969, 1.46, -16.284], [-11.558, 0.702, -16.332], [-6.582, 4.373, -16.183], [-4.657, 2.87, -16.199], [-9.68, 5.814, -16.186], [-11.346, 2.92, -16.19], [-2.833, 5.997, -16.158], [-9.211, 3.647, -16.14], [-5.013, 0.662, -16.016], [-2.594, 3.743, -15.997], [-9.684, 1.793, -14.73], [-3.07, 1.748, -14.629], [-6.49, 2.211, -14.444], [-12.832, 6.105, -14.409], [-4.528, 4.903, -14.382], [-8.165, 5.036, -14.208], [-0.682, 3.259, -14.225], [-10.672, 1.713, -12.06], [-2.375, 1.491, -11.943], [-6.449, 1.536, -11.868], [-12.958, 0.334, -11.799], [-8.642, 0.046, -11.785], [-4.407, 5.971, -11.792], [-12.99, 4.604, -9.881], [-10.771, 3.119, -9.805], [-2.186, 3.072, -9.802], [-8.616, 4.606, -9.694], [-6.495, 3.035, -9.685], [-4.354, 4.536, -9.633], [-12.998, 6.086, -7.639], [-10.859, 1.55, -7.635], [-2.126, 1.541, -7.617], [-8.69, 6.156, -7.555], [-6.508, 1.506, -7.548], [-4.31, 0.038, -7.552], [0.0, 4.599, -5.42], [-8.672, 4.599, -5.42], [-4.336, 4.599, -5.42], [-10.84, 3.066, -5.42], [-6.504, 3.066, -5.42], [-2.168, 3.066, -5.42], [-10.84, 1.533, -3.252], [-6.504, 1.533, -3.252], [-2.168, 1.533, -3.252], [-8.672, 0.0, -3.252], [-4.336, 0.0, -3.252], [0.0, 0.0, -3.252], [-8.672, 4.599, -1.084], [-4.336, 4.599, -1.084], [0.0, 4.599, -1.084], [-6.504, 3.066, -1.084], [-2.168, 3.066, -1.084], [-10.84, 3.066, -1.084], [-6.504, 1.533, 1.084], [-2.168, 1.533, 1.084], [-10.84, 1.533, 1.084], [-4.336, 0.0, 1.084], [0.0, 0.0, 1.084], [-8.672, 0.0, 1.084], [-4.336, 4.599, 3.252], [0.0, 4.599, 3.252], [-8.672, 4.599, 3.252], [-2.168, 3.066, 3.252], [-10.84, 3.066, 3.252], [-6.504, 3.066, 3.252], [-2.168, 1.533, 5.42], [-10.84, 1.533, 5.42], [-6.504, 1.533, 5.42], [0.0, 0.0, 5.42], [-8.672, 0.0, 5.42], [-4.336, 0.0, 5.42], [-8.627, 4.592, 7.484], [-10.83, 3.173, 7.502], [-6.512, 3.09, 7.507], [-4.394, 4.601, 7.632], [-2.197, 3.058, 7.675], [-0.014, 4.622, 7.697], [-10.756, 1.513, 9.531], [-8.572, 0.041, 9.555], [-2.257, 1.238, 9.671], [-6.547, 1.773, 9.767], [-4.613, 6.065, 9.856], [-12.879, 6.078, 9.985], [-8.79, 4.646, 11.839], [-2.576, 4.591, 12.013], [-9.926, 1.808, 12.012], [-3.007, 1.63, 12.158], [-0.039, 3.044, 12.203], [-6.533, 2.936, 12.294], [-5.234, 6.037, 12.346], [-11.927, 6.042, 12.375], [-7.097, 4.957, 13.731], [-4.786, 1.864, 13.826], [-6.972, 1.09, 13.814], [-0.719, 4.958, 13.926], [-4.98, 4.109, 13.883], [-0.502, 1.068, 13.944], [-11.372, 1.955, 13.923], [-11.536, 4.257, 14.0], [-9.698, 5.886, 13.954], [-8.786, 2.77, 14.009], [-2.24, 2.792, 14.225], [-3.19, 5.836, 14.235], [-5.547, 5.924, 15.638], [-8.328, 4.499, 15.634], [-6.431, 2.867, 15.684], [-12.958, 2.869, 15.718], [-10.132, 1.415, 15.708], [-12.079, 5.991, 15.789], [-8.037, 0.597, 15.66], [-3.669, 1.443, 15.777], [-3.964, 3.68, 15.76], [-10.429, 3.667, 15.746], [-1.84, 4.49, 15.827], [-1.539, 0.596, 15.802], [-0.303, 1.183, 17.546], [-6.839, 1.147, 17.46], [-9.712, 5.768, 17.458], [-3.245, 5.767, 17.524], [-11.658, 4.22, 17.508], [-5.198, 4.238, 17.5], [-8.763, 2.721, 17.458], [-2.26, 2.688, 17.527], [-11.253, 1.984, 17.503], [-4.796, 1.995, 17.528], [-0.698, 5.064, 17.556], [-7.244, 5.045, 17.457], [-8.013, 0.595, 19.248], [-1.522, 0.6, 19.286], [-12.007, 5.999, 19.285], [-5.534, 6.0, 19.265], [-10.464, 3.66, 19.269], [-3.989, 3.67, 19.268], [-12.976, 2.944, 19.291], [-6.48, 2.922, 19.261], [-10.061, 1.41, 19.258], [-3.584, 1.414, 19.277], [-8.413, 4.481, 19.248], [-1.929, 4.478, 19.285], [-0.305, 1.169, 21.035], [-6.846, 1.16, 21.031], [-9.715, 5.781, 21.032], [-3.239, 5.779, 21.038], [-11.652, 4.223, 21.037], [-5.184, 4.237, 21.031], [-8.777, 2.723, 21.04], [-2.262, 2.705, 21.027], [-11.248, 1.975, 21.039], [-4.784, 1.984, 21.032], [-0.714, 5.046, 21.033], [-7.244, 5.043, 21.035], [-8.017, 0.592, 22.814], [-1.522, 0.611, 22.776], [-12.005, 5.99, 22.782], [-5.534, 6.008, 22.8], [-10.466, 3.657, 22.81], [-3.984, 3.668, 22.79], [-12.973, 2.95, 22.801], [-6.477, 2.926, 22.795], [-10.068, 1.406, 22.821], [-3.587, 1.427, 22.789], [-8.417, 4.478, 22.824], [-1.927, 4.482, 22.781], [-0.287, 1.166, 24.514], [-6.86, 1.164, 24.59], [-9.698, 5.779, 24.644], [-3.245, 5.802, 24.522], [-11.637, 4.231, 24.578], [-5.166, 4.242, 24.549], [-8.784, 2.718, 24.62], [-2.269, 2.705, 24.55], [-11.241, 1.974, 24.594], [-4.789, 1.996, 24.567], [-0.689, 5.06, 24.494], [-7.236, 5.036, 24.61]]}}], "notes_on_the_results": {"notes": ["at electron barriers under 0.20 eV the Fermi level is inside r²SCAN's own conduction band, whose electrons may hold the barrier up", "the search could add or remove atoms at the chemical potentials given, as if from a reservoir, and the interface energy includes what that gained; had the two crystals been their only source, with pure elements left over, the same cells would give 1.59 J/m², or less if those elements reacted in turn", "the calculated gap is 0.2 to 0.4 eV narrower than the measured one"]}, "run_times": ["structure search with the learned potential PET-MAD, 2 runs (189 to 224 atoms): 1,505 to 1,906 s each on 16 vCPUs (AMD EPYC).", "r²SCAN relaxation in our DFT code (224 atoms): 264 s on 60 vCPUs (AMD EPYC).", "r²SCAN single point in our DFT code (224 atoms): 1,225 s on 60 vCPUs (Intel Xeon).", "r²SCAN relaxation in our DFT code (189 atoms): 314 s on 16 vCPUs (Intel Xeon).", "r²SCAN single point in our DFT code (189 atoms): 110 s on 60 vCPUs (AMD EPYC)."]}